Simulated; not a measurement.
{"series": "A molecule breaks one of a surface atom's bonds (the etchant: H₂O; the proton's relay: NH₃; the atom's end groups: (OH)₃; the atom's bonds to the solid: 1; the earlier steps: 2 × H₂O; the kind of bond: one to the solid)", "what_changes": "the surface and its site", "about": "These values are gathered from the members' own records, and the series may have further members that aren't given here. A pair of members is compared in the methods that have both. The methods disagree on it if two put it in opposite orders, each by more than any stated margin, and it's otherwise too close to tell if one is within that margin. Signs are counted likewise. A percentage is null where the mean size is within the margin. Agreement between methods doesn't show that they're right.", "quantities": [{"quantity": "the barrier from the lowest earlier minimum on the surface to the saddle, in eV", "methods_and_checks": ["Plane-wave PAW DFT on slabs in VASP 6.6.1, with no zero-point terms. A learned potential proposed the structures, r²SCAN+rVV10 converged them, and any other method is a single point on those. Where 17 saddles from the same search were set against experiments, mostly for small molecules on silicon and metals, r²SCAN+rVV10's energy from the gas was off by 0.38 eV on average (70% of their mean size), and too low in 16. Against seven measured activation energies of eliminations from silanes, halodisilanes and germanes in the gas, r²SCAN+rVV10 with zero-point terms was off by 0.18 eV on average (8%), and missed our mark on the changes between like reactions (0.28 eV off, or about 100% of their mean size). On those molecules ωB97M-V (7%) and CCSD(T) (5%) met our marks. The highest step of one atom's removal didn't predict the measured activation energies of eight whole etches of Si and SiO₂, and missed our mark. Three of those, all by halogens or their atoms, had a stage for which no path to a stable product was found, and the other five were off by 0.8 eV on average (about 80%). These checks, and any counts of repeated searches, are from calculations in our DFT code, another code. The quickest 26 of 28 steps that were searched afresh in both codes had the same sort of outcome, though in one a search found only a part of the path. Their r²SCAN+rVV10 barriers and other energies differed by a mean 0.018 eV (under 2%), and by at most 0.05 eV but for two reaction energies (0.13 and 0.28 eV), whose searches probably found different products. The other 2 weren't compared. RPBE has no dispersion term, so can put a state that dispersion binds, as it does a large adsorbed molecule, far too high. The methods' agreement is therefore also counted without it. A value “on a cluster” is a hybrid's on the slab, corrected to the named method on a cluster that is cut from it, and so isn't independent of that hybrid's."], "members": [{"member": "Ge(100)-(2×1), with one H on each dimer atom; site 1; (*Ge)Ge(OH)₃; bond to *Ge (a back bond)", "note": "Earlier steps left its group in a pit, and the value includes the relief of any strain there.", "r²SCAN+rVV10": 0.99, "HSE06-D3(BJ)": 1.05, "rev-vdW-DF2": 1.02, "RPBE": 1.11, "ωB97M-V on a cluster": 1.08}, {"member": "Ge(110), with one H on each top Ge atom; site 1; (*Ge)Ge(OH)₃; bond to *Ge (a back bond)", "note": "Earlier steps left its group in a pit, and the value includes the relief of any strain there.", "r²SCAN+rVV10": 0.82, "HSE06-D3(BJ)": 0.94, "rev-vdW-DF2": 0.86, "RPBE": 1.27, "ωB97M-V on a cluster": 0.99}, {"member": "Ge(111), with one H on each top Ge atom; site 1; (*Ge)Ge(OH)₃; bond to *Ge (a back bond)", "note": "Earlier steps left its group in a pit, and the value includes the relief of any strain there.", "r²SCAN+rVV10": 0.98, "HSE06-D3(BJ)": 1.06, "rev-vdW-DF2": 0.91, "RPBE": 1.14, "ωB97M-V on a cluster": 1.09}, {"member": "Si(110), with one H on each top Si atom; site 1; (*Si)Si(OH)₃; bond to *Si (a back bond)", "note": "Only a later part of the step has a saddle. Earlier steps left its group in a pit, and the value includes the relief of any strain there."}, {"member": "Si(111), with one H on each top Si atom; site 1; (*Si)Si(OH)₃; bond to *Si (a back bond)", "note": "Its own record lists a doubt. Earlier steps left its group in a pit, and the value includes the relief of any strain there.", "r²SCAN+rVV10": 0.85, "CCSD(T) on a cluster": 0.94, "HSE06-D3(BJ)": 0.9, "rev-vdW-DF2": 0.87, "RPBE": 1.17, "ωB97M-V on a cluster": 0.86}, {"member": "amorphous SiO₂ with 4.1 OH per nm²; site 1; (*O)Si(OH)₃; bond to *O (a back bond)", "note": "Its own record lists a doubt. The path's start lies 0.60 eV above the adsorbed complex. No path up to it was converged, so a higher saddle may lie there.", "r²SCAN+rVV10": 1.05, "HSE06-D3(BJ)": 1.17, "rev-vdW-DF2": 1.04, "RPBE": 1.35}, {"member": "α-cristobalite SiO₂(101) with 4.9 single silanols per nm²; site 1; (*O)Si(OH)₃; bond to *O (a back bond)", "r²SCAN+rVV10": 1.09, "CCSD(T) on a cluster": 1.26, "HSE06-D3(BJ)": 1.24, "rev-vdW-DF2": 1.08, "RPBE": 1.52, "ωB97M-V on a cluster": 1.2}], "agreement": {"margin": 0.03, "all methods but RPBE and ωB97M-V on a cluster and CCSD(T) on a cluster": {"on_each_member's_sign": {"agree": 6, "disagree": 0}, "on_each_pair's_order": {"agree": 12, "disagree": 0, "too_close_to_tell": 3}}, "all methods": {"on_each_member's_sign": {"agree": 6, "disagree": 0}, "on_each_pair's_order": {"agree": 8, "disagree": 3, "too_close_to_tell": 4}}, "HSE06-D3(BJ) against r²SCAN+rVV10": {"on_each_member's_sign": {"agree": 6, "disagree": 0}, "on_each_pair's_order": {"agree": 13, "disagree": 0, "too_close_to_tell": 2}, "mean_difference": 0.0967, "mean_absolute_difference_as_percent_of_the_mean_size": 10.0, "mean_absolute_difference_in_changes_between_members_as_percent_of_their_mean_size": 36.7}, "rev-vdW-DF2 against r²SCAN+rVV10": {"on_each_member's_sign": {"agree": 6, "disagree": 0}, "on_each_pair's_order": {"agree": 12, "disagree": 0, "too_close_to_tell": 3}, "mean_difference": 0.0, "mean_absolute_difference_as_percent_of_the_mean_size": 3.1, "mean_absolute_difference_in_changes_between_members_as_percent_of_their_mean_size": 35.7}, "RPBE against r²SCAN+rVV10": {"on_each_member's_sign": {"agree": 6, "disagree": 0}, "on_each_pair's_order": {"agree": 9, "disagree": 3, "too_close_to_tell": 3}, "mean_difference": 0.297, "mean_absolute_difference_as_percent_of_the_mean_size": 30.8, "mean_absolute_difference_in_changes_between_members_as_percent_of_their_mean_size": 126.5}, "ωB97M-V on a cluster against r²SCAN+rVV10": {"on_each_member's_sign": {"agree": 5, "disagree": 0}, "on_each_pair's_order": {"agree": 8, "disagree": 0, "too_close_to_tell": 2}, "mean_difference": 0.098, "mean_absolute_difference_as_percent_of_the_mean_size": 10.4, "mean_absolute_difference_in_changes_between_members_as_percent_of_their_mean_size": 50.0}, "CCSD(T) on a cluster against r²SCAN+rVV10": {"on_each_member's_sign": {"agree": 2, "disagree": 0}, "on_each_pair's_order": {"agree": 1, "disagree": 0}, "mean_difference": 0.13, "mean_absolute_difference_as_percent_of_the_mean_size": 13.4, "mean_absolute_difference_in_changes_between_members_as_percent_of_their_mean_size": 33.3}}}, {"quantity": "the largest rise on the whole way from the reactants to the products, any desorption included, in eV", "methods_and_checks": ["Plane-wave PAW DFT on slabs in VASP 6.6.1, with no zero-point terms. A learned potential proposed the structures, r²SCAN+rVV10 converged them, and any other method is a single point on those. Where 17 saddles from the same search were set against experiments, mostly for small molecules on silicon and metals, r²SCAN+rVV10's energy from the gas was off by 0.38 eV on average (70% of their mean size), and too low in 16. Against seven measured activation energies of eliminations from silanes, halodisilanes and germanes in the gas, r²SCAN+rVV10 with zero-point terms was off by 0.18 eV on average (8%), and missed our mark on the changes between like reactions (0.28 eV off, or about 100% of their mean size). On those molecules ωB97M-V (7%) and CCSD(T) (5%) met our marks. The highest step of one atom's removal didn't predict the measured activation energies of eight whole etches of Si and SiO₂, and missed our mark. Three of those, all by halogens or their atoms, had a stage for which no path to a stable product was found, and the other five were off by 0.8 eV on average (about 80%). These checks, and any counts of repeated searches, are from calculations in our DFT code, another code. The quickest 26 of 28 steps that were searched afresh in both codes had the same sort of outcome, though in one a search found only a part of the path. Their r²SCAN+rVV10 barriers and other energies differed by a mean 0.018 eV (under 2%), and by at most 0.05 eV but for two reaction energies (0.13 and 0.28 eV), whose searches probably found different products. The other 2 weren't compared. RPBE has no dispersion term, so can put a state that dispersion binds, as it does a large adsorbed molecule, far too high. The methods' agreement is therefore also counted without it. A value “on a cluster” is a hybrid's on the slab, corrected to the named method on a cluster that is cut from it, and so isn't independent of that hybrid's."], "members": [{"member": "Ge(100)-(2×1), with one H on each dimer atom; site 1; (*Ge)Ge(OH)₃; bond to *Ge (a back bond)", "note": "Earlier steps left its group in a pit, and the value includes the relief of any strain there. It includes the relay's own desorption.", "r²SCAN+rVV10": 1.36, "HSE06-D3(BJ)": 1.41, "rev-vdW-DF2": 1.41, "RPBE": 1.11, "ωB97M-V on a cluster": 1.21}, {"member": "Ge(110), with one H on each top Ge atom; site 1; (*Ge)Ge(OH)₃; bond to *Ge (a back bond)", "note": "Earlier steps left its group in a pit, and the value includes the relief of any strain there.", "r²SCAN+rVV10": 0.82, "HSE06-D3(BJ)": 0.94, "rev-vdW-DF2": 0.86, "RPBE": 1.27, "ωB97M-V on a cluster": 0.99}, {"member": "Ge(111), with one H on each top Ge atom; site 1; (*Ge)Ge(OH)₃; bond to *Ge (a back bond)", "note": "Earlier steps left its group in a pit, and the value includes the relief of any strain there. It includes the relay's own desorption.", "r²SCAN+rVV10": 1.02, "HSE06-D3(BJ)": 1.06, "rev-vdW-DF2": 1.1, "RPBE": 1.14, "ωB97M-V on a cluster": 1.09}, {"member": "Si(110), with one H on each top Si atom; site 1; (*Si)Si(OH)₃; bond to *Si (a back bond)", "note": "Only a later part of the step has a saddle. Earlier steps left its group in a pit, and the value includes the relief of any strain there."}, {"member": "Si(111), with one H on each top Si atom; site 1; (*Si)Si(OH)₃; bond to *Si (a back bond)", "note": "Its own record lists a doubt. Earlier steps left its group in a pit, and the value includes the relief of any strain there.", "r²SCAN+rVV10": 0.85, "CCSD(T) on a cluster": 0.94, "HSE06-D3(BJ)": 0.9, "rev-vdW-DF2": 0.87, "RPBE": 1.17, "ωB97M-V on a cluster": 0.86}, {"member": "amorphous SiO₂ with 4.1 OH per nm²; site 1; (*O)Si(OH)₃; bond to *O (a back bond)", "note": "Its own record lists a doubt. It includes the relay's own desorption.", "r²SCAN+rVV10": 2.43, "HSE06-D3(BJ)": 2.39, "rev-vdW-DF2": 2.27, "RPBE": 1.35}, {"member": "α-cristobalite SiO₂(101) with 4.9 single silanols per nm²; site 1; (*O)Si(OH)₃; bond to *O (a back bond)", "note": "It includes the relay's own desorption.", "r²SCAN+rVV10": 2.04, "CCSD(T) on a cluster": 1.92, "HSE06-D3(BJ)": 2.01, "rev-vdW-DF2": 1.9, "RPBE": 1.52, "ωB97M-V on a cluster": 1.93}], "agreement": {"margin": 0.03, "all methods but RPBE and ωB97M-V on a cluster and CCSD(T) on a cluster": {"on_each_member's_sign": {"agree": 6, "disagree": 0}, "on_each_pair's_order": {"agree": 14, "disagree": 0, "too_close_to_tell": 1}}, "all methods": {"on_each_member's_sign": {"agree": 6, "disagree": 0}, "on_each_pair's_order": {"agree": 8, "disagree": 4, "too_close_to_tell": 3}}, "HSE06-D3(BJ) against r²SCAN+rVV10": {"on_each_member's_sign": {"agree": 6, "disagree": 0}, "on_each_pair's_order": {"agree": 14, "disagree": 0, "too_close_to_tell": 1}, "mean_difference": 0.0317, "mean_absolute_difference_as_percent_of_the_mean_size": 3.9, "mean_absolute_difference_in_changes_between_members_as_percent_of_their_mean_size": 8.8}, "rev-vdW-DF2 against r²SCAN+rVV10": {"on_each_member's_sign": {"agree": 6, "disagree": 0}, "on_each_pair's_order": {"agree": 14, "disagree": 0, "too_close_to_tell": 1}, "mean_difference": -0.0183, "mean_absolute_difference_as_percent_of_the_mean_size": 5.8, "mean_absolute_difference_in_changes_between_members_as_percent_of_their_mean_size": 15.0}, "RPBE against r²SCAN+rVV10": {"on_each_member's_sign": {"agree": 6, "disagree": 0}, "on_each_pair's_order": {"agree": 8, "disagree": 4, "too_close_to_tell": 3}, "mean_difference": -0.16, "mean_absolute_difference_as_percent_of_the_mean_size": 32.2, "mean_absolute_difference_in_changes_between_members_as_percent_of_their_mean_size": 88.1}, "ωB97M-V on a cluster against r²SCAN+rVV10": {"on_each_member's_sign": {"agree": 5, "disagree": 0}, "on_each_pair's_order": {"agree": 9, "disagree": 0, "too_close_to_tell": 1}, "mean_difference": -0.002, "mean_absolute_difference_as_percent_of_the_mean_size": 8.4, "mean_absolute_difference_in_changes_between_members_as_percent_of_their_mean_size": 27.8}, "CCSD(T) on a cluster against r²SCAN+rVV10": {"on_each_member's_sign": {"agree": 2, "disagree": 0}, "on_each_pair's_order": {"agree": 1, "disagree": 0}, "mean_difference": -0.015, "mean_absolute_difference_as_percent_of_the_mean_size": 7.3, "mean_absolute_difference_in_changes_between_members_as_percent_of_their_mean_size": 17.6}}}, {"quantity": "the saddle's energy from the gas, in eV", "methods_and_checks": ["Plane-wave PAW DFT on slabs in VASP 6.6.1, with no zero-point terms. A learned potential proposed the structures, r²SCAN+rVV10 converged them, and any other method is a single point on those. Where 17 saddles from the same search were set against experiments, mostly for small molecules on silicon and metals, r²SCAN+rVV10's energy from the gas was off by 0.38 eV on average (70% of their mean size), and too low in 16. Against seven measured activation energies of eliminations from silanes, halodisilanes and germanes in the gas, r²SCAN+rVV10 with zero-point terms was off by 0.18 eV on average (8%), and missed our mark on the changes between like reactions (0.28 eV off, or about 100% of their mean size). On those molecules ωB97M-V (7%) and CCSD(T) (5%) met our marks. The highest step of one atom's removal didn't predict the measured activation energies of eight whole etches of Si and SiO₂, and missed our mark. Three of those, all by halogens or their atoms, had a stage for which no path to a stable product was found, and the other five were off by 0.8 eV on average (about 80%). These checks, and any counts of repeated searches, are from calculations in our DFT code, another code. The quickest 26 of 28 steps that were searched afresh in both codes had the same sort of outcome, though in one a search found only a part of the path. Their r²SCAN+rVV10 barriers and other energies differed by a mean 0.018 eV (under 2%), and by at most 0.05 eV but for two reaction energies (0.13 and 0.28 eV), whose searches probably found different products. The other 2 weren't compared. RPBE has no dispersion term, so can put a state that dispersion binds, as it does a large adsorbed molecule, far too high. The methods' agreement is therefore also counted without it. A value “on a cluster” is a hybrid's on the slab, corrected to the named method on a cluster that is cut from it, and so isn't independent of that hybrid's."], "members": [{"member": "Ge(100)-(2×1), with one H on each dimer atom; site 1; (*Ge)Ge(OH)₃; bond to *Ge (a back bond)", "note": "Earlier steps left its group in a pit, and the value includes the relief of any strain there.", "r²SCAN+rVV10": -0.09, "HSE06-D3(BJ)": 0.03, "rev-vdW-DF2": -0.02, "RPBE": 0.65, "ωB97M-V on a cluster": 0.13}, {"member": "Ge(110), with one H on each top Ge atom; site 1; (*Ge)Ge(OH)₃; bond to *Ge (a back bond)", "note": "Earlier steps left its group in a pit, and the value includes the relief of any strain there.", "r²SCAN+rVV10": -0.2, "HSE06-D3(BJ)": -0.04, "rev-vdW-DF2": -0.12, "RPBE": 0.82, "ωB97M-V on a cluster": 0.07}, {"member": "Ge(111), with one H on each top Ge atom; site 1; (*Ge)Ge(OH)₃; bond to *Ge (a back bond)", "note": "Earlier steps left its group in a pit, and the value includes the relief of any strain there.", "r²SCAN+rVV10": -0.03, "HSE06-D3(BJ)": 0.08, "rev-vdW-DF2": -0.05, "RPBE": 0.7, "ωB97M-V on a cluster": 0.2}, {"member": "Si(110), with one H on each top Si atom; site 1; (*Si)Si(OH)₃; bond to *Si (a back bond)", "note": "Only a later part of the step has a saddle. Earlier steps left its group in a pit, and the value includes the relief of any strain there."}, {"member": "Si(111), with one H on each top Si atom; site 1; (*Si)Si(OH)₃; bond to *Si (a back bond)", "note": "Its own record lists a doubt. Earlier steps left its group in a pit, and the value includes the relief of any strain there.", "r²SCAN+rVV10": -0.23, "CCSD(T) on a cluster": 0.01, "HSE06-D3(BJ)": -0.14, "rev-vdW-DF2": -0.18, "RPBE": 0.67, "ωB97M-V on a cluster": -0.1}, {"member": "amorphous SiO₂ with 4.1 OH per nm²; site 1; (*O)Si(OH)₃; bond to *O (a back bond)", "note": "Its own record lists a doubt.", "r²SCAN+rVV10": -0.49, "HSE06-D3(BJ)": -0.29, "rev-vdW-DF2": -0.44, "RPBE": 0.59}, {"member": "α-cristobalite SiO₂(101) with 4.9 single silanols per nm²; site 1; (*O)Si(OH)₃; bond to *O (a back bond)", "r²SCAN+rVV10": -0.25, "CCSD(T) on a cluster": 0.08, "HSE06-D3(BJ)": -0.05, "rev-vdW-DF2": -0.2, "RPBE": 0.88, "ωB97M-V on a cluster": -0.02}], "agreement": {"margin": 0.03, "all methods but RPBE and ωB97M-V on a cluster and CCSD(T) on a cluster": {"on_each_member's_sign": {"agree": 4, "disagree": 1, "too_close_to_tell": 1}, "on_each_pair's_order": {"agree": 11, "disagree": 0, "too_close_to_tell": 4}}, "all methods": {"on_each_member's_sign": {"agree": 0, "disagree": 6}, "on_each_pair's_order": {"agree": 5, "disagree": 5, "too_close_to_tell": 5}}, "HSE06-D3(BJ) against r²SCAN+rVV10": {"on_each_member's_sign": {"agree": 4, "disagree": 0, "too_close_to_tell": 2}, "on_each_pair's_order": {"agree": 12, "disagree": 0, "too_close_to_tell": 3}, "mean_difference": 0.147, "mean_absolute_difference_as_percent_of_the_mean_size": 68.2, "mean_absolute_difference_in_changes_between_members_as_percent_of_their_mean_size": 30.6}, "rev-vdW-DF2 against r²SCAN+rVV10": {"on_each_member's_sign": {"agree": 4, "disagree": 0, "too_close_to_tell": 2}, "on_each_pair's_order": {"agree": 12, "disagree": 0, "too_close_to_tell": 3}, "mean_difference": 0.0467, "mean_absolute_difference_as_percent_of_the_mean_size": 24.8, "mean_absolute_difference_in_changes_between_members_as_percent_of_their_mean_size": 19.9}, "RPBE against r²SCAN+rVV10": {"on_each_member's_sign": {"agree": 0, "disagree": 5, "too_close_to_tell": 1}, "on_each_pair's_order": {"agree": 6, "disagree": 5, "too_close_to_tell": 4}, "mean_difference": 0.933, "mean_absolute_difference_as_percent_of_the_mean_size": 434.1, "mean_absolute_difference_in_changes_between_members_as_percent_of_their_mean_size": 111.7}, "ωB97M-V on a cluster against r²SCAN+rVV10": {"on_each_member's_sign": {"agree": 1, "disagree": 2, "too_close_to_tell": 2}, "on_each_pair's_order": {"agree": 8, "disagree": 0, "too_close_to_tell": 2}, "mean_difference": 0.216, "mean_absolute_difference_as_percent_of_the_mean_size": 135.0, "mean_absolute_difference_in_changes_between_members_as_percent_of_their_mean_size": 50.0}, "CCSD(T) on a cluster against r²SCAN+rVV10": {"on_each_member's_sign": {"agree": 0, "disagree": 1, "too_close_to_tell": 1}, "on_each_pair's_order": {"agree": 0, "disagree": 0, "too_close_to_tell": 1}, "mean_difference": 0.285, "mean_absolute_difference_as_percent_of_the_mean_size": 118.8, "mean_absolute_difference_in_changes_between_members_as_percent_of_their_mean_size": null}}}, {"quantity": "the adsorption energy, in eV", "methods_and_checks": ["Plane-wave PAW DFT on slabs in VASP 6.6.1, with no zero-point terms. A learned potential proposed the structures, r²SCAN+rVV10 converged them, and any other method is a single point on those. Where 17 saddles from the same search were set against experiments, mostly for small molecules on silicon and metals, r²SCAN+rVV10's energy from the gas was off by 0.38 eV on average (70% of their mean size), and too low in 16. Against seven measured activation energies of eliminations from silanes, halodisilanes and germanes in the gas, r²SCAN+rVV10 with zero-point terms was off by 0.18 eV on average (8%), and missed our mark on the changes between like reactions (0.28 eV off, or about 100% of their mean size). On those molecules ωB97M-V (7%) and CCSD(T) (5%) met our marks. The highest step of one atom's removal didn't predict the measured activation energies of eight whole etches of Si and SiO₂, and missed our mark. Three of those, all by halogens or their atoms, had a stage for which no path to a stable product was found, and the other five were off by 0.8 eV on average (about 80%). These checks, and any counts of repeated searches, are from calculations in our DFT code, another code. The quickest 26 of 28 steps that were searched afresh in both codes had the same sort of outcome, though in one a search found only a part of the path. Their r²SCAN+rVV10 barriers and other energies differed by a mean 0.018 eV (under 2%), and by at most 0.05 eV but for two reaction energies (0.13 and 0.28 eV), whose searches probably found different products. The other 2 weren't compared. RPBE has no dispersion term, so can put a state that dispersion binds, as it does a large adsorbed molecule, far too high. The methods' agreement is therefore also counted without it. A value “on a cluster” is a hybrid's on the slab, corrected to the named method on a cluster that is cut from it, and so isn't independent of that hybrid's."], "members": [{"member": "Ge(100)-(2×1), with one H on each dimer atom; site 1; (*Ge)Ge(OH)₃; bond to *Ge (a back bond)", "note": "Earlier steps left its group in a pit, and the value includes the relief of any strain there.", "r²SCAN+rVV10": -1.08, "HSE06-D3(BJ)": -1.02, "rev-vdW-DF2": -1.04, "RPBE": -0.47, "ωB97M-V on a cluster": -0.95}, {"member": "Ge(110), with one H on each top Ge atom; site 1; (*Ge)Ge(OH)₃; bond to *Ge (a back bond)", "note": "Earlier steps left its group in a pit, and the value includes the relief of any strain there.", "r²SCAN+rVV10": -1.02, "HSE06-D3(BJ)": -0.98, "rev-vdW-DF2": -0.98, "RPBE": -0.45, "ωB97M-V on a cluster": -0.92}, {"member": "Ge(111), with one H on each top Ge atom; site 1; (*Ge)Ge(OH)₃; bond to *Ge (a back bond)", "note": "Earlier steps left its group in a pit, and the value includes the relief of any strain there.", "r²SCAN+rVV10": -1.01, "HSE06-D3(BJ)": -0.98, "rev-vdW-DF2": -0.97, "RPBE": -0.45, "ωB97M-V on a cluster": -0.89}, {"member": "Si(110), with one H on each top Si atom; site 1; (*Si)Si(OH)₃; bond to *Si (a back bond)", "note": "Its own record lists a doubt. Its path starts with one bond already parted, for which no saddle was located. Earlier steps left its group in a pit, and the value includes the relief of any strain there.", "r²SCAN+rVV10": -1.08, "CCSD(T) on a cluster": -0.93, "HSE06-D3(BJ)": -1.04, "rev-vdW-DF2": -1.05, "RPBE": -0.49, "ωB97M-V on a cluster": -0.96}, {"member": "Si(111), with one H on each top Si atom; site 1; (*Si)Si(OH)₃; bond to *Si (a back bond)", "note": "Its own record lists a doubt. Earlier steps left its group in a pit, and the value includes the relief of any strain there.", "r²SCAN+rVV10": -1.08, "CCSD(T) on a cluster": -0.93, "HSE06-D3(BJ)": -1.04, "rev-vdW-DF2": -1.05, "RPBE": -0.5, "ωB97M-V on a cluster": -0.96}, {"member": "amorphous SiO₂ with 4.1 OH per nm²; site 1; (*O)Si(OH)₃; bond to *O (a back bond)", "note": "Its own record lists a doubt.", "r²SCAN+rVV10": -1.54, "CCSD(T) on a cluster": -1.34, "HSE06-D3(BJ)": -1.46, "rev-vdW-DF2": -1.49, "RPBE": -0.76, "ωB97M-V on a cluster": -1.37}, {"member": "α-cristobalite SiO₂(101) with 4.9 single silanols per nm²; site 1; (*O)Si(OH)₃; bond to *O (a back bond)", "r²SCAN+rVV10": -1.34, "CCSD(T) on a cluster": -1.18, "HSE06-D3(BJ)": -1.29, "rev-vdW-DF2": -1.28, "RPBE": -0.65, "ωB97M-V on a cluster": -1.22}], "agreement": {"margin": 0.03, "all methods but RPBE and ωB97M-V on a cluster and CCSD(T) on a cluster": {"on_each_member's_sign": {"agree": 7, "disagree": 0}, "on_each_pair's_order": {"agree": 17, "disagree": 0, "too_close_to_tell": 4}}, "all methods": {"on_each_member's_sign": {"agree": 7, "disagree": 0}, "on_each_pair's_order": {"agree": 15, "disagree": 0, "too_close_to_tell": 6}}, "HSE06-D3(BJ) against r²SCAN+rVV10": {"on_each_member's_sign": {"agree": 7, "disagree": 0}, "on_each_pair's_order": {"agree": 17, "disagree": 0, "too_close_to_tell": 4}, "mean_difference": 0.0486, "mean_absolute_difference_as_percent_of_the_mean_size": 4.2, "mean_absolute_difference_in_changes_between_members_as_percent_of_their_mean_size": 9.0}, "rev-vdW-DF2 against r²SCAN+rVV10": {"on_each_member's_sign": {"agree": 7, "disagree": 0}, "on_each_pair's_order": {"agree": 17, "disagree": 0, "too_close_to_tell": 4}, "mean_difference": 0.0414, "mean_absolute_difference_as_percent_of_the_mean_size": 3.6, "mean_absolute_difference_in_changes_between_members_as_percent_of_their_mean_size": 5.8}, "RPBE against r²SCAN+rVV10": {"on_each_member's_sign": {"agree": 7, "disagree": 0}, "on_each_pair's_order": {"agree": 15, "disagree": 0, "too_close_to_tell": 6}, "mean_difference": 0.626, "mean_absolute_difference_as_percent_of_the_mean_size": 53.7, "mean_absolute_difference_in_changes_between_members_as_percent_of_their_mean_size": 41.7}, "ωB97M-V on a cluster against r²SCAN+rVV10": {"on_each_member's_sign": {"agree": 7, "disagree": 0}, "on_each_pair's_order": {"agree": 16, "disagree": 0, "too_close_to_tell": 5}, "mean_difference": 0.126, "mean_absolute_difference_as_percent_of_the_mean_size": 10.8, "mean_absolute_difference_in_changes_between_members_as_percent_of_their_mean_size": 10.3}, "CCSD(T) on a cluster against r²SCAN+rVV10": {"on_each_member's_sign": {"agree": 4, "disagree": 0}, "on_each_pair's_order": {"agree": 5, "disagree": 0, "too_close_to_tell": 1}, "mean_difference": 0.165, "mean_absolute_difference_as_percent_of_the_mean_size": 13.1, "mean_absolute_difference_in_changes_between_members_as_percent_of_their_mean_size": 9.8}}}, {"quantity": "the reaction energy, in eV", "methods_and_checks": ["Plane-wave PAW DFT on slabs in VASP 6.6.1, with no zero-point terms. A learned potential proposed the structures, r²SCAN+rVV10 converged them, and any other method is a single point on those. Where 17 saddles from the same search were set against experiments, mostly for small molecules on silicon and metals, r²SCAN+rVV10's energy from the gas was off by 0.38 eV on average (70% of their mean size), and too low in 16. Against seven measured activation energies of eliminations from silanes, halodisilanes and germanes in the gas, r²SCAN+rVV10 with zero-point terms was off by 0.18 eV on average (8%), and missed our mark on the changes between like reactions (0.28 eV off, or about 100% of their mean size). On those molecules ωB97M-V (7%) and CCSD(T) (5%) met our marks. The highest step of one atom's removal didn't predict the measured activation energies of eight whole etches of Si and SiO₂, and missed our mark. Three of those, all by halogens or their atoms, had a stage for which no path to a stable product was found, and the other five were off by 0.8 eV on average (about 80%). These checks, and any counts of repeated searches, are from calculations in our DFT code, another code. The quickest 26 of 28 steps that were searched afresh in both codes had the same sort of outcome, though in one a search found only a part of the path. Their r²SCAN+rVV10 barriers and other energies differed by a mean 0.018 eV (under 2%), and by at most 0.05 eV but for two reaction energies (0.13 and 0.28 eV), whose searches probably found different products. The other 2 weren't compared. RPBE has no dispersion term, so can put a state that dispersion binds, as it does a large adsorbed molecule, far too high. The methods' agreement is therefore also counted without it. A value “on a cluster” is a hybrid's on the slab, corrected to the named method on a cluster that is cut from it, and so isn't independent of that hybrid's."], "members": [{"member": "Ge(100)-(2×1), with one H on each dimer atom; site 1; (*Ge)Ge(OH)₃; bond to *Ge (a back bond)", "note": "Earlier steps left its group in a pit, and the value includes the relief of any strain there.", "r²SCAN+rVV10": 0.28, "HSE06-D3(BJ)": 0.39, "rev-vdW-DF2": 0.36, "RPBE": -0.37, "ωB97M-V on a cluster": 0.26}, {"member": "Ge(110), with one H on each top Ge atom; site 1; (*Ge)Ge(OH)₃; bond to *Ge (a back bond)", "note": "Earlier steps left its group in a pit, and the value includes the relief of any strain there.", "r²SCAN+rVV10": -0.74, "HSE06-D3(BJ)": -0.65, "rev-vdW-DF2": -0.68, "RPBE": -1.77, "ωB97M-V on a cluster": -0.81}, {"member": "Ge(111), with one H on each top Ge atom; site 1; (*Ge)Ge(OH)₃; bond to *Ge (a back bond)", "note": "Earlier steps left its group in a pit, and the value includes the relief of any strain there.", "r²SCAN+rVV10": 0.01, "HSE06-D3(BJ)": 0.08, "rev-vdW-DF2": 0.13, "RPBE": -0.56, "ωB97M-V on a cluster": -0.07}, {"member": "Si(110), with one H on each top Si atom; site 1; (*Si)Si(OH)₃; bond to *Si (a back bond)", "note": "Its own record lists a doubt. Earlier steps left its group in a pit, and the value includes the relief of any strain there.", "r²SCAN+rVV10": -2.49, "CCSD(T) on a cluster": -2.45, "HSE06-D3(BJ)": -2.23, "rev-vdW-DF2": -2.32, "RPBE": -3.36, "ωB97M-V on a cluster": -2.46}, {"member": "Si(111), with one H on each top Si atom; site 1; (*Si)Si(OH)₃; bond to *Si (a back bond)", "note": "Its own record lists a doubt. Earlier steps left its group in a pit, and the value includes the relief of any strain there.", "r²SCAN+rVV10": -1.39, "CCSD(T) on a cluster": -1.44, "HSE06-D3(BJ)": -1.22, "rev-vdW-DF2": -1.2, "RPBE": -1.84, "ωB97M-V on a cluster": -1.45}, {"member": "amorphous SiO₂ with 4.1 OH per nm²; site 1; (*O)Si(OH)₃; bond to *O (a back bond)", "note": "Its own record lists a doubt. It's to the lowest product found. The path's own is +0.89 eV in r²SCAN+rVV10.", "r²SCAN+rVV10": 0.76, "HSE06-D3(BJ)": 0.8, "rev-vdW-DF2": 0.65, "RPBE": -0.31}, {"member": "α-cristobalite SiO₂(101) with 4.9 single silanols per nm²; site 1; (*O)Si(OH)₃; bond to *O (a back bond)", "r²SCAN+rVV10": 0.69, "CCSD(T) on a cluster": 0.74, "HSE06-D3(BJ)": 0.72, "rev-vdW-DF2": 0.61, "RPBE": -0.16, "ωB97M-V on a cluster": 0.71}], "agreement": {"margin": 0.03, "all methods but RPBE and ωB97M-V on a cluster and CCSD(T) on a cluster": {"on_each_member's_sign": {"agree": 6, "disagree": 0, "too_close_to_tell": 1}, "on_each_pair's_order": {"agree": 21, "disagree": 0}}, "all methods": {"on_each_member's_sign": {"agree": 3, "disagree": 4}, "on_each_pair's_order": {"agree": 20, "disagree": 1}}, "HSE06-D3(BJ) against r²SCAN+rVV10": {"on_each_member's_sign": {"agree": 6, "disagree": 0, "too_close_to_tell": 1}, "on_each_pair's_order": {"agree": 21, "disagree": 0}, "mean_difference": 0.11, "mean_absolute_difference_as_percent_of_the_mean_size": 12.1, "mean_absolute_difference_in_changes_between_members_as_percent_of_their_mean_size": 6.6}, "rev-vdW-DF2 against r²SCAN+rVV10": {"on_each_member's_sign": {"agree": 6, "disagree": 0, "too_close_to_tell": 1}, "on_each_pair's_order": {"agree": 21, "disagree": 0}, "mean_difference": 0.0614, "mean_absolute_difference_as_percent_of_the_mean_size": 12.7, "mean_absolute_difference_in_changes_between_members_as_percent_of_their_mean_size": 9.8}, "RPBE against r²SCAN+rVV10": {"on_each_member's_sign": {"agree": 3, "disagree": 3, "too_close_to_tell": 1}, "on_each_pair's_order": {"agree": 20, "disagree": 1}, "mean_difference": -0.784, "mean_absolute_difference_as_percent_of_the_mean_size": 86.3, "mean_absolute_difference_in_changes_between_members_as_percent_of_their_mean_size": 20.1}, "ωB97M-V on a cluster against r²SCAN+rVV10": {"on_each_member's_sign": {"agree": 5, "disagree": 0, "too_close_to_tell": 1}, "on_each_pair's_order": {"agree": 15, "disagree": 0}, "mean_difference": -0.03, "mean_absolute_difference_as_percent_of_the_mean_size": 5.0, "mean_absolute_difference_in_changes_between_members_as_percent_of_their_mean_size": 4.0}, "CCSD(T) on a cluster against r²SCAN+rVV10": {"on_each_member's_sign": {"agree": 3, "disagree": 0}, "on_each_pair's_order": {"agree": 3, "disagree": 0}, "mean_difference": 0.0133, "mean_absolute_difference_as_percent_of_the_mean_size": 3.1, "mean_absolute_difference_in_changes_between_members_as_percent_of_their_mean_size": 3.1}}}]}